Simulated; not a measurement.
{"formula": "Cs2W3O9(TeO3)", "space_group": "P6_3", "property": "relaxed structure and ground state", "method": {"name": "PBE+U (U = 6.2 eV on W)", "program": "dft", "in_general": "The crystal is relaxed with density functional theory in a plane-wave PAW code, using PBE+U, with spin. That is PBE, a GGA functional, with Dudarev's U of 2.4 eV on V, 2.8 eV on Cr, 3.9 eV on Mn, 3.5 eV on Fe, 3.32 eV on Co, 6.2 eV on Ni, 4.38 eV on Mo and 6.2 eV on W. DFT starts from a learned potential's guess (PET-MAD or PET-OMat) where that lies near the starting structure, and from the starting structure too where the guess goes far. A few collinear magnetic orders are tried wherever a moment survives, and the relaxation keeps the starting symmetry unless such an order, or an order of the orbitals, lowers it. All this is at 0 K, for perfectly ordered crystals, without zero-point energy, spin–orbit coupling or long-range dispersion forces. Each U acts on the metal's d orbitals, made orthogonal to its neighbours' orbitals. The values are those that Wang et al. use (2021, Sci. Rep. 11, 15496), but we refitted V's, Cr's and Fe's to measured enthalpies, since theirs act on other orbitals and are too strong on these. With a U the d electrons can settle in several states, so the DFT code searches for the lowest within the cell. Where its orbitals have less symmetry than the crystal, the atoms are free to follow.", "caveats": ["The reference energies of O₂, F₂, Cl₂ and each metal with a U, and most values of U, were fitted to measured formation enthalpies, which may have included this crystal's."]}, "structure": {"cell": {"a": 7.392, "c": 12.997}, "sites": [["Cs", "2b", "1/3", "2/3", 0], ["Cs", "2b", "1/3", "2/3", 0.3677], ["W", "6c", 0.1541, 0.3375, 0.6715], ["Te", "2a", 0, 0, 0.441], ["O", "6c", 0.0904, 0.5473, 0.637], ["O", "6c", 0.1218, 0.2468, 0.177], ["O", "6c", 0.1305, 0.8657, 0.5088], ["O", "6c", 0.1905, 0.3823, 0.8045]], "relaxed_in": "PBE+U (U = 6.2 eV on W)", "starting_structure": "a measured one from the Crystallography Open Database", "before_relaxation": {"space_group": "P6_3", "cell": {"a": 7.328, "c": 12.408}, "sites": [["Cs", "2b", "1/3", "2/3", 0], ["Cs", "2b", "1/3", "2/3", 0.3569], ["W", "6c", 0.1459, 0.3387, 0.6635], ["Te", "2a", 0, 0, 0.4269], ["O", "6c", 0.0883, 0.5483, 0.6253], ["O", "6c", 0.1226, 0.2493, 0.1731], ["O", "6c", 0.1284, 0.8664, 0.4988], ["O", "6c", 0.1942, 0.39, 0.8012]]}}, "values": {"volume_Å3_per_atom": 17.08, "density_g_per_cm3": 6.14, "formation_energy_eV_per_atom": -2.146, "band_gap_eV": 3.16, "least_direct_gap_eV": 3.17, "magnetic_order": "none"}, "measured": ["Measured at an unlisted temperature: a = 7.328 Å and c = 12.408 Å (Zhao et al., Crystal Growth & Design, 2015; COD 4513481). The relaxed volume is 6.6% larger. In the measured cell, the relaxed fractional coordinates put every atom within 0.10 Å of its measured place."], "notes_on_the_results": {"notes": ["Relaxed Cs₂W₃O₉(TeO₃): space group P6_3, 36 atoms in the primitive cell, 17.08 Å³ per atom, 6.14 g/cm³", "Neighbours: Cs1 has 15 O at 3.13 to 3.74 Å. Cs2 has 15 O (3 at 3.16 and 12 at 3.66 to 3.83 Å) [3 more O at 4.04 Å]. W has 6 O at 1.76 to 2.17 Å [WO₆ octahedron, uneven bonds, angles 81 to 99°]. Te has 3 O at 1.91 Å [TeO₃ trigonal pyramid]. O1 has 2 W at 1.89 and 2.01 Å (140° apart) and 1 Cs at 3.24 Å. O2 has 2 W at 1.87 and 2.00 Å (150° apart) and 2 Cs at 3.54 and 3.66 Å. O3 has 1 Te at 1.91 Å, 1 W at 2.17 Å (Te–O–W 130°) and 3 Cs (1 at 3.16, 1 at 3.71 and 1 at 3.74 Å). O4 has 1 W at 1.76 Å and 3 Cs (1 at 3.13, 1 at 3.79 and 1 at 3.80 Å). The shortest W–W distance is 3.65 Å.", "Formation energy: −2.146 eV per atom, from bcc Cs (space group Im-3m), W's fitted energy, trigonal Te (space group P3_121) and O₂'s fitted energy.", "Magnetism: no moments survive from a start with parallel spins.", "Occupations of the d shells' natural orbitals, out of 1 for each spin, with U = 6.2 eV on W: W, 0.40, 0.37, 0.36 × 2, 0.30 in both spins.", "Band gap (PBE+U): 3.16 eV, indirect, from K to Γ. The least direct gap is 3.17 eV, at Γ."]}, "run_times": {"this_calculation": ["The learned potential PET-MAD, first guess at the structure, which DFT may not use (36 atoms): 14 s on 4 vCPUs (Intel Xeon).", "PBE+U single point (36 atoms, 18 k-points, spin-polarised): 62 s on 4 vCPUs (Intel Xeon).", "PBE+U relaxation, 3 runs (36 atoms): from 13 s (75 k-points, 2 steps) to 24 s (18 k-points, 6 steps) on 16 vCPUs, summing to 51 s.", "PBE+U single point with band energies, 2 runs (36 atoms, 75 k-points): 21 s (bands at 25 k-points) and 31 s (bands at 16 k-points) on 16 vCPUs (AMD EPYC).", "Together these used 33 vCPU-minutes."]}}